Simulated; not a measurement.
{"material": "CaPtP", "space_group": "Pmc2_1 (26)", "method": "Plane-wave PAW DFT in our DFT code, on a perfect, fully ordered crystal, which may really be disordered, or stable only at another pressure or temperature. The main method, r²SCAN, relaxed it at 0 K within its space group, and searched its primitive cell for a lower electronic or magnetic state. Its Fermi surface is in r²SCAN, PBEsol, LAK (the meta-GGA of Lebeda, Aschebrock and Kümmel), HSE06 and r²SCAN with spin–orbit coupling, all from that structure and any moments, with no further search. Spin–orbit coupling is left out unless it's named. The interpolated bands were cut into sheets at a row of energies, for a thermal mean at 295 K, and Chambers's formula was summed over the electrons' semiclassical orbits on them, without magnetic breakdown. Except in any section on phonons, the scattering isn't calculated. Every state is assumed to have either the same mean free path λ or the same relaxation time, whose size then cancels from the weak-field Hall coefficient.", "definitions": "The Hall tensor R is that of E = (R B) × J, and is negative for electrons. Its mean is a third of its trace. The Hall density is 1/|eR|, from that mean, and counts the carriers only for a single round pocket. ρλ is the resistivity times an equal path, and its mean is that of the mean conductivity. The Hall mobility is the size of the mean R over the mean resistivity, so in an anisotropic metal it mixes directions. It's left out where the anisotropy is extreme, or puts it above the mobility for every choice of axes. The ballistic conductance is per area of the named plane. x lies along a, y in the plane of a and b, and z at right angles to both.", "tests": "Our tests, as shares of a Hall tensor's largest component (or of 0.5e-10 m³/C, if that is more), for assumed scattering: in the main method, finer meshes and sheets moved about 4,000 metals' tensors at 0 K by a median 0.3%, about one in 100 by over 10%, and the worst by 56%. Our own sum over the triangles stands in for the orbits where the usual sheets failed, where ρλ differs over tenfold between directions, or where the tensors at 0 and 295 K lie very far apart. In PBEsol, VASP with BoltzTraP2 repeated 131 cells of up to 8 atoms within a median 2.5% for equal paths and 5% for equal times, though a tenth were over about 20% off, and the worst 73%. The finer settings moved the mean transverse magnetoresistance at 100 T nm by a median 0.3% of itself and up to 20%, where it's over 0.001%. HSE06's k-mesh is twice as coarse as the others', and neither it nor the phonons' meshes were tested.", "lab_check": "Our Hall coefficients missed their lab check, which was fixed beforehand for equal paths. In 15 nonmagnetic compounds at room temperature, two of them silicides and none an aluminide, the main method's differed from the measured ones by a median 59%, with one sign wrong, and 5 of 14 elements' signs were wrong too. For equal times the compounds' differed by 57%, with no sign wrong. With the phonons' own scattering they differed by 39%, with no sign wrong, in the 14 that gave a value. Most of the measurements are of films or were read off figures, and three doubtful ones were left out. Other studies of three of our worst misses, which we looked for only afterwards, differ from those used by up to tenfold and lie nearer to ours, so these figures may overstate our errors up to twofold.", "doubts": ["Some of these results are doubtful; see the notes after them."], "with_the_phonons'_scattering": "Its phonons weren't calculated, so its stability is unchecked too.", "Hall_coefficient_at_295_K_for_assumed_scattering_1e-10_m3_C": {"r²SCAN": {"equal_mean_free_paths": {"field along a": 299.0, "field along b": 179.0, "field along c": -144.0, "mean": 112.0}, "equal_relaxation_times": {"field along a": 436.0, "field along b": 300.0, "field along c": 1.78, "mean": 246.0}}, "PBEsol": {"equal_mean_free_paths": {"field along a": 48.4, "field along b": 31.6, "field along c": -46.0, "mean": 11.4}, "equal_relaxation_times": {"field along a": 95.3, "field along b": 66.3, "field along c": -12.7, "mean": 49.6}}, "r²SCAN with spin–orbit coupling": {"equal_mean_free_paths": {"field along a": 110.0, "field along b": 17.8, "field along c": -135.0, "mean": -2.42}, "equal_relaxation_times": {"field along a": 232.0, "field along b": 128.0, "field along c": -12.6, "mean": 116.0}}}, "no_result": {"LAK": "It has a gap, or at least no Fermi surface that could be resolved at 0 K.", "HSE06": "It has a gap, or at least no Fermi surface that could be resolved at 0 K."}, "its_mean_for_equal_paths": {"sign": "The methods disagree on its sign.", "range_across_methods_1e-10_m3_C": 114.0, "as_percent_of_their_mean_size": 270.0, "equal_times_give_the_opposite_sign_in": ["r²SCAN with spin–orbit coupling"]}, "from_that_mean": {"r²SCAN": {"sign": "as of holes", "Hall_density_1e22_per_cm3": 0.056, "Hall_density_per_atom": 0.011, "Hall_mobility_for_each_nm_of_path_cm2_V_s": 2.81}, "PBEsol": {"sign": "as of holes", "Hall_density_1e22_per_cm3": 0.55, "Hall_density_per_atom": 0.108, "Hall_mobility_for_each_nm_of_path_cm2_V_s": 0.799}}, "by_band_in_r²SCAN_for_equal_paths": {"about": "The bands near the Fermi level, upwards in energy, but for those with next to no part. Two that a screw axis sticks together on a face of the zone count as one.", "bands": [{"percent_of_the_conductivity": 51.0, "part_of_the_mean_Hall_coefficient_1e-10_m3_C": 357.0}, {"percent_of_the_conductivity": 49.0, "part_of_the_mean_Hall_coefficient_1e-10_m3_C": -246.0}]}, "magnetoresistance": {"about": "The rise of the resistivity in a field, in % and to no finer than 0.001, for equal paths. It depends only on the field times the path. A mean is over fields and currents along x, y and z. These values have no lab check.", "transverse_mean": {"r²SCAN": {"100 T nm": 2.6, "1000 T nm": 180.0}, "PBEsol": {"100 T nm": 1.5, "1000 T nm": 93.0}, "r²SCAN with spin–orbit coupling": {"100 T nm": 1.5, "1000 T nm": 100.0}}, "longitudinal_mean": {"r²SCAN": {"100 T nm": 0.034, "1000 T nm": 0.48}, "PBEsol": {"100 T nm": 0.079, "1000 T nm": 0.95}, "r²SCAN with spin–orbit coupling": {"100 T nm": 0.039, "1000 T nm": 0.56}}, "in_r²SCAN_at_100_T_nm": {"field along x": {"current along x": 0.031, "current along y": 1.5, "current along z": 2.2}, "field along y": {"current along x": 1.7, "current along y": 0.046, "current along z": 2.3}, "field along z": {"current along x": 4.1, "current along y": 4.0, "current along z": 0.026}}}, "Fermi_surface": {"r²SCAN": {"rho_lambda_1e-16_ohm_m2": {"along a": 323.0, "along b": 340.0, "along c": 658.0, "mean": 397.0}, "mean_speed_1e5_m_s": 2.07, "ballistic_conductance_1e15_S_m2": {"(001)": 0.0134, "(100)": 0.0214, "(010)": 0.0207, "(110)": 0.0212, "(101)": 0.0195, "(011)": 0.017, "(111)": 0.0197}}, "PBEsol": {"rho_lambda_1e-16_ohm_m2": {"along a": 110.0, "along b": 131.0, "along c": 227.0, "mean": 142.0}, "mean_speed_1e5_m_s": 2.5, "ballistic_conductance_1e15_S_m2": {"(001)": 0.0376, "(100)": 0.0621, "(010)": 0.0553, "(110)": 0.0601, "(101)": 0.0566, "(011)": 0.047, "(111)": 0.056}}, "r²SCAN with spin–orbit coupling": {"rho_lambda_1e-16_ohm_m2": {"along a": 209.0, "along b": 210.0, "along c": 434.0, "mean": 253.0}, "mean_speed_1e5_m_s": 2.52, "ballistic_conductance_1e15_S_m2": {"(001)": 0.0201, "(100)": 0.0332, "(010)": 0.0331, "(110)": 0.0331, "(101)": 0.0304, "(011)": 0.0268, "(111)": 0.0308}}}, "at_0_K": {"Hall_coefficient_1e-10_m3_C": {"r²SCAN": {"equal_mean_free_paths": {"field along a": 261.0, "field along b": 109.0, "field along c": -305.0, "mean": 21.7}, "equal_relaxation_times": {"field along a": 633.0, "field along b": 444.0, "field along c": 42.8, "mean": 373.0}}, "PBEsol": {"equal_mean_free_paths": {"field along a": 80.4, "field along b": 47.0, "field along c": -45.5, "mean": 27.3}, "equal_relaxation_times": {"field along a": 122.0, "field along b": 84.5, "field along c": -9.62, "mean": 65.6}}, "LAK": "It has a gap, or at least no Fermi surface that could be resolved at 0 K.", "HSE06": "It has a gap, or at least no Fermi surface that could be resolved at 0 K.", "r²SCAN with spin–orbit coupling": {"equal_mean_free_paths": {"field along a": 108.0, "field along b": 13.6, "field along c": -169.0, "mean": -15.7}, "equal_relaxation_times": {"field along a": 252.0, "field along b": 145.0, "field along c": -16.8, "mean": 127.0}}}, "largest_change_of_a_component_with_finer_meshes_and_sheets_in_r²SCAN": {"equal_mean_free_paths": {"1e-10_m3_C": 0.68, "percent_of_the_largest_component": 0.2}, "equal_relaxation_times": {"1e-10_m3_C": 0.73, "percent_of_the_largest_component": 0.1}}}, "copper_calculated_likewise": {"Hall_coefficient_at_295_K_1e-10_m3_C": {"with_the_phonons'_scattering": {"r²SCAN": -0.399, "PBEsol": -0.389, "RPBE": -0.477}, "equal_mean_free_paths": {"r²SCAN": -0.357, "PBEsol": -0.358, "LAK": -0.35, "HSE06": -0.375}, "equal_relaxation_times": {"r²SCAN": -0.452, "PBEsol": -0.453, "LAK": -0.444, "HSE06": -0.472}}, "transverse_magnetoresistance_at_100_T_nm_percent": {"r²SCAN": 0.027, "PBEsol": 0.027, "LAK": 0.027, "HSE06": 0.028}}, "structure_in_r²SCAN": {"conventional_cell": {"lengths_A": [4.354, 8.3235, 6.5325], "angles_deg": [90.0, 90.0, 90.0]}, "primitive_vectors_A": [[4.354, 0.0, 0.0], [0.0, 8.3235, 0.0], [0.0, 0.0, 6.5325]], "fractional_sites": [["Ca", 0.0, 0.0869, 0.0], ["Ca", 0.0, 0.9131, 0.5], ["Ca", 0.0, 0.373, 0.4348], ["Ca", 0.0, 0.627, 0.9348], ["Pt", 0.5, 0.1577, 0.6853], ["Pt", 0.5, 0.8423, 0.1853], ["Pt", 0.5, 0.332, 0.0661], ["Pt", 0.5, 0.668, 0.5661], ["P", 0.5, 0.1164, 0.3167], ["P", 0.5, 0.8836, 0.8167], ["P", 0.5, 0.4283, 0.7392], ["P", 0.5, 0.5717, 0.2392]]}, "notes_on_the_results": {"doubts": ["In r²SCAN and r²SCAN with spin–orbit coupling its Fermi surface is small, so a slight shift of its bands or slight doping could change these values greatly.", "It has a gap, or nearly one, in LAK and HSE06, so it may be no metal. A hybrid's coarse mesh can open a false gap.", "For a field along at least one axis, the Hall coefficient's sign depends on the scattering.", "In r²SCAN its bands' parts of the mean Hall coefficient for equal paths nearly cancel, so unequal scattering could change even its sign.", "In r²SCAN its ρλ differs 2-fold between directions, so a polycrystal's Hall coefficient can lie far from this mean."]}, "run_times": ["r²SCAN relaxation of the crystal, with a search for lower electronic states, in our DFT code (12 atoms): 555 s on 32 vCPUs (AMD EPYC 9755).", "r²SCAN Fermi sheets at 295 K, with their orbits in a magnetic field, in our DFT code (12 atoms): 98 s on 16 vCPUs (Intel Xeon).", "r²SCAN Fermi sheets at 0 K, with their orbits in a magnetic field, in our DFT code, 2 runs (12 atoms): 77 to 106 s each on 16 vCPUs (AMD EPYC, Intel Xeon).", "PBEsol Fermi sheets at 295 K, with their orbits in a magnetic field, in our DFT code (12 atoms): 52 s on 16 vCPUs (Intel Xeon).", "PBEsol Fermi sheets at 0 K, with their orbits in a magnetic field, in our DFT code (12 atoms): 30 s on 16 vCPUs (AMD EPYC).", "LAK Fermi sheets at 295 K, with their orbits in a magnetic field, in our DFT code (12 atoms): 58 s on 16 vCPUs (AMD EPYC).", "LAK Fermi sheets at 0 K, with their orbits in a magnetic field, in our DFT code (12 atoms): 90 s on 16 vCPUs (AMD EPYC 9755).", "HSE06 Fermi sheets at 295 K, with their orbits in a magnetic field, in our DFT code (12 atoms): 208 s on 16 vCPUs (Intel Xeon).", "HSE06 Fermi sheets at 0 K, with their orbits in a magnetic field, in our DFT code (12 atoms): 372 s on 16 vCPUs (Intel Xeon).", "r²SCAN with spin–orbit coupling Fermi sheets at 295 K, with their orbits in a magnetic field, in our DFT code (12 atoms): 414 s on 16 vCPUs (Intel Xeon).", "r²SCAN with spin–orbit coupling Fermi sheets at 0 K, with their orbits in a magnetic field, in our DFT code (12 atoms): 364 s on 16 vCPUs (Intel Xeon)."]}